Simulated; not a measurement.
{"formula": "Tl2Se2O5", "space_group": "P1", "property": "spin–orbit splittings at the band edges", "method": {"name": "r²SCAN with spin–orbit coupling", "program": "dft", "known_error": "In our tests on 11 semiconductors with no atom heavier than tellurium, r²SCAN's split-off energies were typically 5% under the measured ones (in Carrier and Wei, arXiv:cond-mat/0403409), while its gaps are usually too narrow, and its spin splittings have had only one test against measurement (Sakano et al., arXiv:1205.3005)."}, "notes": ["The bands, and so the gap, were made self-consistent with spin–orbit coupling, with no atom moved.", "The ground state's gap with the coupling is from another run, whose band edges were sought in another way.", "Coordinates of k are in the reciprocal axes of the conventional cell.", "The remaining notes are on the crystal's structure and ground state.", "The gap in r²SCAN is typically 20 to 30% too narrow, by our tests."], "caution": "The crystal's structure or ground state is in some doubt; see the notes after the results.", "structure": {"cell": {"a": 4.787, "b": 6.037, "c": 7.38, "alpha": 66.42, "beta": 71.58, "gamma": 89.73}, "sites": [["Tl", "1a", 0, 0, 0], ["Tl", "1a", 0.2962, 0.7392, 0.5947], ["Se", "1a", 0.4436, 0.3767, 0.1085], ["Se", "1a", 0.8621, 0.2933, 0.5042], ["O", "1a", 0.1475, 0.3911, 0.033], ["O", "1a", 0.2722, 0.3837, 0.3671], ["O", "1a", 0.4949, 0.0837, 0.1841], ["O", "1a", 0.8312, 0.9914, 0.5981], ["O", "1a", 0.8542, 0.3586, 0.7051]], "relaxed_in": "r²SCAN", "starting_structure": "a guess, made by putting other elements into another crystal's structure, and relaxing or resizing it with learned potentials"}, "values": {"r²SCAN_gap_without_the_coupling_eV": 3.53, "r²SCAN_gap_with_the_coupling_eV": 3.46, "valence_top_at": "near k = (0.47, 0.31, 0.29)", "conduction_bottom_at": "near k = (−0.01, 0.47, 0.23)", "valence_spin_splitting_meV": 21, "conduction_spin_splitting_meV": 100}, "ground_state": {"method": "r²SCAN", "program": "dft", "energy_above_hull_meV_per_atom": 0, "magnetic_order": "none"}, "notes_on_the_results": {"notes": ["Without the coupling, neither edge is a threefold level that lies clear of the other bands, so no split-off energy is given.", "Spins at the valence edge: the band's two branches lie 21 meV apart, with their spins roughly along [1 0 −3]. The edge is a valley away from the k-points at which time reversal makes them meet, so it has no linear coefficient. Of such points the band comes nearest to the edge at the zone-boundary point k = (0.5, 0.5, 0.5), 32 meV lower, near which its branches part by 2αk, with α of 0.16 eV Å roughly along [1 3 2] and next to nothing across it.", "Spins at the conduction edge: the band's two branches lie 101 meV apart, with their spins roughly along [2 1 −1]. The edge is a valley away from the k-points at which time reversal makes them meet, so it has no linear coefficient. Of such points the band comes nearest to the edge at the zone-boundary point k = (0.5, 0, 0), 26 meV higher, near which its branches part by 2αk, with α of 0.25 eV Å roughly along [1 −2 3], 0.19 roughly along [3 −2 −1], and next to nothing at right angles to both.", "The remaining notes are on the crystal's structure and ground state.", "Learned potentials relaxed some other structures of this formula and put them higher, and DFT didn't calculate them, so one may still be lower."]}, "run_times": {"this_property": ["r²SCAN+SOC single point with band energies (9 atoms, 48 k-points, with a search for the band edges over many further k-points): 1.9 min on 16 vCPUs (Intel Xeon)."]}}